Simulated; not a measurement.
{"formula": "Tl3NpI2Br6", "space_group": "C2/m", "property": "orbital make-up of the electronic states", "method": {"name": "r²SCAN+U (U = 1 eV on Np), with Löwdin's projections of the states", "program": "dft", "known_error": "We haven't tested it with a U on an f shell, and without a U another choice of orbitals often changes a share by 10 to 60% of itself, and typically moves a centre by 0.1 eV, or by 0.3 for an early metal's d and 0.7 for a metal's p."}, "notes": ["The DFT code projects the states on free atoms' orbitals, made orthogonal by Löwdin's method, and our own script averages over energy, so counts and shares are approximate.", "A shell's centre is the mean energy of the middle 80% of its filled states, over all its element's atoms, and its marks are the means around their 10% and 90% points. Its count includes its share of the bonds, so a formally empty shell has one too.", "Energies are from the valence-band top, and states are counted down to −12 eV, or −17 for Tl 6s, Tl 6p, Np 6d, I 5p and Br 4p. A shell may have gaps between its marks, so its centre is a mean and needn't be a level. Weight in a distant band can pull a mark far out, and the centre too.", "The U lowers the filled states of the shell that it acts on and raises the empty ones, so these figures depend on its size.", "In reality the 5f states of Np are much changed by spin–orbit coupling and by correlation, which are left out, so their figures are only a rough guide.", "The shares of the highest filled and the lowest empty state are means over any states that are degenerate with them. Those within 0.3 eV can differ, since a flatter band nearby can outweigh that state.", "The rest of the states lies in shells that aren't named, such as most elements' outer s, or in no orbital, as between the atoms. Most metals' empty p shells aren't projected on, so their neighbours' counts and shares take in part of that weight.", "The d shell of Np is wide enough to take in part of the neighbours' states, so its weight in the filled states can be too high.", "These states are calculated without spin–orbit coupling, which would split Br 4p, I 5p and Tl 6p, and could mix or swap the make-up of the band edges.", "The remaining notes are on the crystal's structure and ground state.", "The ground state's moments on neptunium are the spins alone, without the orbital moments that spin–orbit coupling brings. The real moments on neptunium, and their order, may be quite different, or they may vanish.", "With spin–orbit coupling a gap in r²SCAN+U is usually too narrow, so it needn't be nearer the real one than the gap without.", "r²SCAN+U can choose the wrong magnetic order, or give one to a crystal that really has none."], "caution": "The crystal's structure or ground state is in some doubt; see the notes after the results.", "structure": {"cell": {"a": 16.47, "b": 8.895, "c": 6.674, "beta": 91.59}, "sites": [["Tl", "2a", 0, 0, 0], ["Tl", "4f", 0.25, 0.25, 0.5], ["Np", "2d", 0, 0.5, 0.5], ["I", "4i", 0.1659, 0, 0.816], ["Br", "4i", 0.3607, 0, 0.2581], ["Br", "8j", 0.071, 0.2794, 0.2663]], "relaxed_in": "r²SCAN+U (U = 1 eV on Np)", "starting_structure": "a calculated one from the Alexandria database"}, "values": {"filled_shells": {"Tl 6s": {"electrons_per_atom": 1.9, "centre_eV": -4.28, "lower_mark_eV": -5.6, "upper_mark_eV": -0.8}, "Tl 6p": {"electrons_per_atom": 0.9, "centre_eV": null, "lower_mark_eV": null, "upper_mark_eV": -1.4}, "Np 6d": {"electrons_per_atom": 2.2, "centre_eV": null, "lower_mark_eV": null, "upper_mark_eV": -2.0}, "Np 5f": {"electrons_per_atom": 3.8, "centre_eV": -1.99, "lower_mark_eV": -2.6, "upper_mark_eV": -1.2}, "I 5p": {"electrons_per_atom": 5.2, "centre_eV": -1.45, "lower_mark_eV": -3.4, "upper_mark_eV": -0.6}, "Br 4p": {"electrons_per_atom": 5.3, "centre_eV": -2.31, "lower_mark_eV": -3.5, "upper_mark_eV": -1.4}}, "shares_within_0.3_eV_of_the_valence_band_top_percent": {"I 5p": 53, "Tl 6s": 28, "Br 4p": 11, "Tl 6p": 3, "Np 5f": 1, "Np 6d": 1, "the rest": 2}, "shares_within_0.3_eV_of_the_conduction_band_bottom_percent": {"I 5p": 57, "Tl 6s": 27, "Br 4p": 7, "Tl 6p": 3, "Np 5f": 2, "Np 6d": 1, "the rest": 2}, "shares_of_the_highest_filled_state_percent": {"I 5p": 50, "Tl 6s": 30, "Br 4p": 15, "Np 5f": 2, "Tl 6p": 1, "the rest": 2}, "shares_of_the_lowest_empty_state_percent": {"I 5p": 56, "Tl 6s": 25, "Tl 6p": 6, "Br 4p": 6, "Np 5f": 4, "the rest": 3}}, "ground_state": {"method": "r²SCAN+U", "program": "dft", "energy_above_hull_meV_per_atom": 80, "magnetic_order": "antiferromagnetic", "kind_of_order_is_decided_in_this_method": false}, "notes_on_the_results": {"notes": ["Part of Tl 6p lies far down, among the s bands, which pull its lower mark down to −13.6 eV, and can pull its centre too, which comes out at −4.21 eV, so neither is given as a value.", "Part of Np 6d lies far down, among the s bands, which pull its lower mark down to −14.6 eV, and can pull its centre too, which comes out at −4.60 eV, so neither is given as a value.", "The remaining notes are on the crystal's structure and ground state.", "The electrons with a U may settle in several states, and this is the lowest that a search found in this cell."]}, "run_times": {"this_property": ["r²SCAN+U single point with density of states (24 atoms, 60 k-points, 252-point k-mesh for the density of states, spin-polarised): 8.0 min on 16 vCPUs (Intel Xeon)."]}}